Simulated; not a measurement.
{"formula": "PbSn2GeBr8", "space_group": "P2/m", "property": "Mössbauer parameters", "of": {"nucleus": "119Sn"}, "method": {"name": "r²SCAN+rVV10", "program": "dft", "known_error": "In our tests its isomer shifts missed 27 measured ones by 0.12 mm/s on average, and its splittings were typically a quarter off, and too large for tin(II)."}, "notes": ["The parameters are for atoms at rest. Velocities are for the γ ray of 23.87 keV. The splitting has the sign of eQVzz, for the excited level's tabulated quadrupole moment Q of −132 mb (Stone, IAEA, INDC(NDS)-0833, 2021).", "The isomer shift is against CaSnO₃ or SnO₂, from the density at the nucleus by a straight line that is fitted to the measured shifts of 27 sites. How well it ranks similar crystals hasn't been tested.", "Spin–orbit coupling is left out, which can move the gradients at and beside Pb and Sn. In our tests it moved some heavy elements' by next to nothing, and Bi's in Bi₂Se₃ by over half.", "The remaining notes are on the crystal's structure and ground state.", "Without spin–orbit coupling, the gap in r²SCAN+rVV10 of a compound of Pb, Bi or Po can be far wider than the real one, as it is in PbTe and Bi₂Te₃.", "With spin–orbit coupling a gap in r²SCAN+rVV10 is usually too narrow, so it needn't be nearer the real one than the gap without."], "values": {"sites": {"Sn": {"isomer_shift_mm_per_s": 4.2, "quadrupole_splitting_mm_per_s": 0.12, "Vzz_1e21_V_per_m2": -1.45, "asymmetry": 0.34, "Vzz_axis": "along b"}}}, "structure": {"cell": {"a": 6.677, "b": 8.572, "c": 7.014, "beta": 90.16}, "sites": [["Pb", "1a", 0, 0, 0], ["Sn", "2l", 0.5, 0.2589, 0.5], ["Ge", "1b", 0, 0.5, 0], ["Br", "2m", 0.2503, 0, 0.6435], ["Br", "2n", 0.2328, 0.5, 0.6677], ["Br", "4o", 0.2501, 0.2672, 0.1499]], "relaxed_in": "r²SCAN+rVV10", "starting_structure": "a calculated one from the Alexandria database"}, "ground_state": {"method": "r²SCAN+rVV10", "program": "dft", "energy_above_hull_meV_per_atom": 54, "magnetic_order": "none"}, "notes_on_the_results": {"notes": ["By Löwdin's projections, Sn's valence shell holds 1.95 s and 1.44 p electrons, of which the p orbital along the axis of Vzz holds 0.49 electrons, and the two across it 0.47 each on average. These counts move charge from anions to cations, so they compare only between sites with like neighbours, and to about 0.03 electron. In our tests an imbalance of under 0.2 electron followed the gradient poorly. In a few test crystals an s electron was worth about +3.6 mm/s of shift, and a p electron −0.4."]}, "run_times": {"this_property": ["r²SCAN+rVV10 single point with electric field gradients (12 atoms, 96 k-points): 8 s on 16 vCPUs (Intel Xeon).", "r²SCAN+rVV10 single point (12 atoms, 96 k-points): 17 s on 16 vCPUs (Intel Xeon).", "Together these used 6.7 vCPU-minutes."]}}